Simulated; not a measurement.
{"formula": "CeMn3Cr4O12", "space_group": "Im-3", "property": "magnetic ground state among collinear orders", "method": {"name": "r²SCAN+U (U = 1 eV on Ce, 1.7 eV on Mn and 1 eV on Cr)", "program": "dft", "known_error": "On oxides and halides with a U in our tests, it told rightly whether a magnet has a net moment or is an antiferromagnet in 158 of 184, missed measured ordered moments by 0.3 μB on average, and gave an order to 10 of 11 that really have none."}, "notes": ["The moments are spins alone, and a site's is that within a sphere whose radius is about 0.4 of its atom's shortest bond.", "In our tests on oxides, the gap in r²SCAN with a U missed measured ones by 0.5 eV on average, and was about as often too wide as too narrow."], "caution": "Some of these results are doubtful; see the notes after them.", "structure": {"cell": {"a": 7.411}, "sites": [["Ce", "2a", 0, 0, 0], ["Mn", "6b", 0, 0.5, 0.5], ["Cr", "8c", 0.25, 0.25, 0.25], ["O", "24g", 0, 0.1762, 0.3083]], "relaxed_in": "r²SCAN+U (U = 1 eV on Ce, 1.7 eV on Mn and 1 eV on Cr)", "starting_structure": "a calculated one from the Open Quantum Materials Database"}, "values": {"magnetic_order": "ferrimagnetic", "kind_of_order_is_decided_in_this_method": true, "net_moment_μB_per_formula_unit": 23.0, "magnetisation_T": 1.32, "site_moments_μB": {"Ce": -0.91, "Mn": 3.44, "Cr": 2.41}, "list_of_orders": [{"order": "the ground state's order (spins opposed in none of the Cr–Mn pairs at 3.21 Å, none of the Cr–Cr pairs at 3.71 Å, all of the Ce–Cr pairs at 3.21 Å and all of the Ce–Mn pairs at 3.71 Å)", "energy_meV_per_magnetic_atom": -10.0}, {"order": "spins opposed in 1/4 of the Cr–Mn pairs at 3.21 Å, half of the Cr–Cr pairs at 3.71 Å, 3/4 of the Ce–Cr pairs at 3.21 Å and all of the Ce–Mn pairs at 3.71 Å", "energy_meV_per_magnetic_atom": -5.1}, {"order": "spins opposed in half of the Cr–Mn pairs at 3.21 Å, all of the Cr–Cr pairs at 3.71 Å, half of the Ce–Cr pairs at 3.21 Å and all of the Ce–Mn pairs at 3.71 Å", "energy_meV_per_magnetic_atom": -5.0}, {"order": "parallel spins", "energy_meV_per_magnetic_atom": 0}, {"order": "Ce and Mn opposed to Cr (spins opposed in all of the Cr–Mn pairs at 3.21 Å, none of the Cr–Cr pairs at 3.71 Å, all of the Ce–Cr pairs at 3.21 Å and none of the Ce–Mn pairs at 3.71 Å)", "energy_meV_per_magnetic_atom": 35}]}, "ground_state": {"method": "r²SCAN+U", "program": "dft", "energy_above_hull_meV_per_atom": 13}, "notes_on_the_results": {"notes": ["By their coarse meshes of k-points, the list's energies can be several meV off.", "Spins are opposed in all of the Ce–Cr pairs at 3.21 Å and in none of the Cr–Mn pairs at 3.21 Å.", "This is the lowest state found from 25 collinear starts. The list's distances and energies, per Ce or Mn or Cr atom, are from rougher runs with fewer k-points, on the structure relaxed from parallel spins. With the full k-points, and relaxed only where that promised a gain, this state lies 9.9 meV per Ce or Mn or Cr atom below parallel spins. Relaxing this order promised next to no gain, so its structure is the one to which the parallel start relaxed. The list leaves out further states, from −3.7 up. In the list, the state at +35 is a metal.", "The electrons with a U may settle in several states, and this is the lowest that a search found in this cell. The moment on Ce is the spin alone, without the orbital moment, which opposes the spin and is usually larger. A run that starts from free atoms' orbitals, with high parallel spins, ends instead in a metal. That lies 26 meV per atom above the lowest state that a search of the orbitals finds, with both on a starting guess that a learned potential had relaxed and DFT hadn't."]}}